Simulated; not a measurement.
{"formula": "MgInGa", "space_group": "P-62m", "property": "plasma frequency and Fermi velocity", "method": {"name": "r²SCAN", "program": "The DFT code and BoltzTraP2 26.3.1", "known_error": "In our tests on 28 metals, its plasma frequencies missed the measured ones by 13% in the median and were mostly too high, most of all in the magnets Fe and FeSn, at 1.7 and 2.6 times the measured."}, "notes": ["BoltzTraP2 interpolated the bands from 252 irreducible k-points. The sums over the Fermi surface are at 300 K, without spin–orbit coupling. The plasma frequency is Drude's, unscreened. All electrons are taken to have one mean free path λ, which isn't calculated. Correlations that make electrons heavier are left out."], "structure": {"cell": {"a": 7.362, "c": 4.105}, "sites": [["Mg", "3f", 0.2589, 0, 0], ["In", "3g", 0.6057, 0, 0.5], ["Ga", "1b", 0, 0, 0.5], ["Ga", "2c", "1/3", "2/3", 0]], "relaxed_in": "r²SCAN", "starting_structure": "a calculated one from the Alexandria database"}, "values": {"plasma_frequency_eV": 5.78, "rms_fermi_velocity_1e5_m_per_s": 9.01, "resistivity_times_mean_free_path_1e-16_ohm_m2": 14.1, "lowest_plasma_frequency_eV": 4.74, "highest_plasma_frequency_eV": 7.44, "resistivity_times_mean_free_path_along_best_axis_1e-16_ohm_m2": 9.18, "resistivity_times_mean_free_path_along_worst_axis_1e-16_ohm_m2": 19.2}, "ground_state": {"method": "r²SCAN", "program": "dft", "energy_above_hull_meV_per_atom": 69, "magnetic_order": "none"}, "notes_on_the_results": {"notes": ["The plasma frequency is 4.74 eV in the ab plane and 7.44 along c, with a root mean square of 5.78. On their own k-mesh, these sums have 0.34 states per eV and atom at the Fermi level.", "The resistivity times λ is 19.2 × 10⁻¹⁶ Ω m² in the ab plane and 9.18 along c, with a harmonic mean of 14.1.", "The remaining notes are on the crystal's structure and ground state.", "The crystal lies 69 meV per atom above another structure of this formula, one from Alexandria in space group F-43m."]}, "run_times": {"this_property": ["r²SCAN single point with band energies, 2 runs (9 atoms, 270 k-points): 28 s (bands at 48 k-points) and 38 s (bands at 108 k-points) on 4 vCPUs (Intel Xeon).", "r²SCAN single point with band energies, 3 runs (9 atoms, 270 k-points): from 20 s to 34 s (both of those: bands at 320 k-points) on 16 vCPUs (Intel Xeon), summing to 74 s.", "BoltzTraP2, band interpolation and Boltzmann transport, 3 runs (9 atoms): from 7 s (6 bands, 48 irreducible k-points) to 10 s (7 bands, 252 irreducible k-points) on 4 vCPUs (AMD EPYC), summing to 25 s.", "Together these used 26 vCPU-minutes."]}}